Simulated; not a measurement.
{"property": "hyperfine couplings of a paramagnetic defect, as ESR and ENDOR would see them", "host": "monoclinic HfO₂", "formula": "HfO2", "defect": "vanadium (V, which isn't a vacancy) on a site of Hf", "symbol": "V_Hf", "charge": 2, "spin_S": "1/2", "method": "Every coupling is calculated by DFT, and not measured, in the plane-wave PAW program VASP 6.6.1 (a patched build), with the tensors as in Szász, Hornos, Marsman and Gali (Phys. Rev. B 88, 075202). Each is under its method's name: the screened hybrid HSE06; DD-PBE0, an unscreened hybrid with a share of 1/ε∞ = 0.22 of exact exchange (with ε∞ from r²SCAN in our DFT code); the meta-GGA r²SCAN; or the GGA PBEsol. With less exact exchange a trapped carrier tends to spread further. The cell has 144 sites, on r²SCAN's lattice from our DFT code, with the Γ point alone, a cutoff of 400 eV and the PAW files Hf_sv, O and V_pv. The starting structure and the spin came from an earlier search over sites, shapes and spins, in r²SCAN and HSE06 in our DFT code. HSE06 relaxed it at that spin, aiming at forces under 0.05 eV/Å. Each method was then made self-consistent at that one structure and spin, from HSE06's orbitals. The contact term includes VASP's perturbative term for the core's polarisation at O and V, which VASP finds with a GGA's potential in every method. It leaves out the frozen core's polarisation at Hf. No quadrupole coupling is given for Hf, as the field gradient there depends too much on the PAW file or on spin–orbit coupling. The calculation is scalar-relativistic, with no spin–orbit coupling, and so has no g shift and no orbital term. It has no vibrations either. Nuclear spins, moments and abundances are from EasySpin's table, after Stone (IAEA INDC(NDS)-0658 and 0650). For V the quadrupole moment is from Stone's later table (INDC(NDS)-0833).", "lab_check": "For transition-metal guests' own nuclei, the method missed its check against 28 measured couplings: HSE06's median error in a coupling's size was 39%, with 8 within 30%. DD-PBE0's was 39%, r²SCAN's 51% and PBEsol's 48%. Even the 16 d³ and d⁵ ions of V to Fe, which have little orbital moment, were all too small in size in HSE06, by 30 to 57%. The 5 d⁷ and d⁸ ions of Co, Ni and Cu, whose orbital term is left out, were all too large, by 15 to 216%. For nuclei other than transition-metal guests' own, the method passed its check against 73 measured couplings of 45 centres: HSE06's median error in a coupling's size was 7%, with 65 within 30%. DD-PBE0's was 7%, r²SCAN's 10% and PBEsol's 19%. HSE06's median error in 16 measured quadrupole couplings' sizes was 8%, and 58 of 71 centres had the point group of their source's model. Signs weren't checked, and many of the measured values were read from abstracts or from others' tables. Another 8 measured centres have no finished calculation.", "known_error": "In tests in HSE06 on a few centres, the largest coupling of the atom with the most spin changed by up to 7% in a cell twice as large (5 centres, in SiC, AlN, Si₃N₄ and HfO₂), by up to 3% with a higher cutoff and finer grids (9 centres), and by under 1% when relaxed further (10). In the first two of those tests, weaker couplings changed by up to 11% and 6%. All of those were at the Γ point. For five more centres in smaller cells of InGaZnO₄, In₂O₃ and ZnO, three of them at a mean-value point, the higher cutoff and finer grids changed none by over 4%. In narrower gaps the spin reaches further, and the errors are larger: for Se⁺ in Si, in PBEsol, 512 sites on a mesh changed the nearest Si's coupling by about 20%, and a weaker one by over a factor of two. Each PAW file was tested on a few small radicals or free ions, against all-electron X2C in PySCF in the same functional, with the coupling's operator by our own code. Each isotope below has VASP's error in a for the worst test with s-like spin, and for the worst with pure p or d spin, whose a comes from polarisation alone, where there was such a test. Those errors are percentages of the all-electron HSE06 value, and a positive one lies on the side away from zero. With p or d spin, much of r²SCAN's and PBEsol's difference from HSE06 in a is this error in the core's treatment, so b and the atoms' spins compare the functionals more fairly. The field gradients weren't tested in that way. Quadrupole couplings of B, Zn, Ga, Ge and In may be somewhat off. Searching 47 defects again, with three times the random moves, found a state that was over 0.1 eV lower at 5 of their 154 stable charges (3%), all in oxides.", "definitions": "Couplings are for H = S·A·I, with the state's whole spin S, and include the sign of the isotope's magnetic moment. The isotropic part a is the contact term. The axial part b is half of the dipolar principal value of largest size, so an axial tensor has a + 2b along its axis and a − b across it. At g = 2, 28.0 MHz splits a line by 1 mT. Vzz is the electric field gradient's principal value of largest size, and η is |Vxx − Vyy|/|Vzz|. In the methods other than HSE06, b and Vzz are from the principal values whose axes lie nearest to HSE06's. An atom's spin is the net spin, in electrons, of all the space that is nearer to it than to any other atom, so a vacancy's is shared among its neighbours. The parts by angular momentum are those within its PAW sphere, which misses much of a diffuse orbital and can take in some of a neighbour's. Places are in Å from the defect's middle. They and the axes are in the Cartesian frame of the primitive cell below. A small v is a vacancy.", "notes": ["The search met a lower state, at this charge or another, in which the host had rearranged further or another defect had formed. That state wasn't taken as a start."], "structure_in_HSE06": {"in_words": "One V lies on a 7-fold site of Hf, with 6 O at 1.73 to 2.25 Å.", "atoms_as_element_x_y_z_spin": ["V 0.00 0.00 0.00 -0.02", "O 0.73 -1.32 -0.84 0.03", "O 1.39 1.03 0.15 0.00", "O -0.87 0.96 -1.35 0.10", "O 0.52 -0.62 1.72 0.00", "O -1.64 -1.10 0.71 0.02", "O -1.25 1.53 1.09 0.00", "O -1.57 -1.29 -2.01 0.75"]}, "spin_on_all_atoms_by_element": {"HSE06": {"Hf": -0.03, "O": 1.05, "V": -0.02}, "DD-PBE0": {"Hf": -0.03, "O": 1.05, "V": -0.02}, "r²SCAN": {"Hf": -0.03, "O": 1.05, "V": -0.01}, "PBEsol": {"Hf": -0.02, "O": 1.03, "V": -0.01}}, "isotopes": {"⁵¹V": {"I": "7/2", "γ/2π_MHz/T": 11.213, "Q_barn": -0.052, "natural_abundance_percent": 99.75, "tests_on_radicals": {"with pure d spin": {"all_electron_a_in_HSE06_MHz": -278, "VASP's_error_percent": {"HSE06": 1, "PBEsol": 5}}}}, "¹⁷O": {"I": "5/2", "γ/2π_MHz/T": -5.774, "Q_barn": -0.0256, "natural_abundance_percent": 0.038, "tests_on_radicals": {"with s-like spin": {"all_electron_a_in_HSE06_MHz": -275, "VASP's_error_percent": {"HSE06": 3, "r²SCAN": 15, "PBEsol": 6}}, "with pure p spin": {"all_electron_a_in_HSE06_MHz": -58.8, "VASP's_error_percent": {"HSE06": 5, "r²SCAN": 69, "PBEsol": 19}}, "VASP's_error_in_b_in_HSE06_percent": 2}}, "¹⁷⁷Hf": {"I": "7/2", "γ/2π_MHz/T": 1.728, "Q_barn": 3.37, "natural_abundance_percent": 18.6, "tests_on_radicals": {"with pure d spin": "none", "with s-like spin": {"all_electron_a_in_HSE06_MHz": 511, "VASP's_error_percent": {"HSE06": 10, "r²SCAN": 10, "PBEsol": 12}}, "VASP's_error_in_b_in_HSE06_percent": -7}}}, "about_the_shells": "No symmetry was imposed on the runs. The approximate point group has those of the crystal's operations that keep the nearby atoms within 0.07 Å (0.2 Å in a flexible network, if its bonds match), and the main spins and their couplings within 15%, in HSE06 or on a mesh if one was run. Spins and tensors are averaged over it, since the supercell and its k-point often have less symmetry than the defect. Where they split like nuclei by more than that, the group found is too low. A shell is the nuclei of one element that lie about as far from the defect's middle and whose principal values match within about 5% of the largest, by symmetry or by chance. Its values are their mean, and its place, neighbours and axis are those of one of them. Only the defect's own atoms, those with the most spin and the most strongly coupled are given, and none that lies nearly as close to the defect's image in the next cell. The values are for one frozen structure, whose spin can be gathered on fewer atoms than ESR finds. A real centre that hops or tunnels between like distortions shows their average, and one on another of the host's sites may differ.", "approximate_point_group": "C1", "shells": [{"nucleus": "⁵¹V", "count": 1, "role": "the defect's own", "place_Å": "0.00 0.00 0.00", "from_the_nearest_atom_with_the_most_spin_Å": 2.85, "neighbours": "6 O at 1.73 to 2.25 Å", "spin_on_each_atom": {"HSE06": -0.02, "DD-PBE0": -0.019, "r²SCAN": -0.015, "PBEsol": -0.009}, "spin_in_its_sphere_in_HSE06": {"s": -0.001, "p": -0.001, "d": -0.019}, "isotropic_a_MHz": {"HSE06": -3.81, "DD-PBE0": -3.31, "r²SCAN": -3.12, "PBEsol": -0.47}, "core's_part_of_a_in_HSE06_MHz": 5.13, "axial_b_MHz": {"HSE06": 0.86, "DD-PBE0": 0.88, "r²SCAN": 0.89, "PBEsol": 1.06}, "principal_values_in_HSE06_MHz": [-5.33, -4.02, -2.09], "axis_of_b_in_HSE06": "-0.06 0.65 0.75", "quadrupole_coupling_eQVzz/h_MHz": {"HSE06": -3.74, "DD-PBE0": -3.72, "r²SCAN": -3.67, "PBEsol": -3.54}, "η_in_HSE06": 0.63}, {"nucleus": "¹⁷O", "count": 1, "role": "the one with the most spin in HSE06", "place_Å": "-1.57 -1.29 -2.01", "neighbours": "3 Hf at 2.14 to 2.20 Å and 1 O at 2.44 Å", "spin_on_each_atom": {"HSE06": 0.751, "DD-PBE0": 0.735, "r²SCAN": 0.667, "PBEsol": 0.535}, "spin_in_its_sphere_in_HSE06": {"s": 0.012, "p": 0.627}, "isotropic_a_MHz": {"HSE06": -49.6, "DD-PBE0": -46.1, "r²SCAN": -86.6, "PBEsol": -23.8}, "core's_part_of_a_in_HSE06_MHz": 100, "axial_b_MHz": {"HSE06": -117, "DD-PBE0": -115, "r²SCAN": -106, "PBEsol": -82.6}, "principal_values_in_HSE06_MHz": [-284, 68.1, 67.3], "axis_of_b_in_HSE06": "0.49 0.60 0.63", "quadrupole_coupling_eQVzz/h_MHz": {"HSE06": -12.3, "DD-PBE0": -12.0, "r²SCAN": -10.5, "PBEsol": -7.5}, "η_in_HSE06": 0.04}, {"nucleus": "¹⁷O", "count": 1, "place_Å": "-3.12 -3.25 -2.47", "from_the_nearest_atom_with_the_most_spin_Å": 2.55, "neighbours": "3 Hf at 2.05 to 2.14 Å", "spin_on_each_atom": {"HSE06": 0.111, "DD-PBE0": 0.118, "r²SCAN": 0.139, "PBEsol": 0.159}, "spin_in_its_sphere_in_HSE06": {"s": 0.003, "p": 0.099}, "isotropic_a_MHz": {"HSE06": -17.5, "DD-PBE0": -16.8, "r²SCAN": -23.7, "PBEsol": -12.3}, "core's_part_of_a_in_HSE06_MHz": 16.1, "axial_b_MHz": {"HSE06": -19.0, "DD-PBE0": -19.9, "r²SCAN": -22.8, "PBEsol": -24.7}, "principal_values_in_HSE06_MHz": [-55.5, 1.69, 1.23], "axis_of_b_in_HSE06": "0.65 0.76 -0.02", "quadrupole_coupling_eQVzz/h_MHz": {"HSE06": -1.08, "DD-PBE0": -1.2, "r²SCAN": -1.58, "PBEsol": -1.9}, "η_in_HSE06": 0.64}, {"nucleus": "¹⁷O", "count": 1, "place_Å": "-0.87 0.96 -1.35", "from_the_nearest_atom_with_the_most_spin_Å": 2.44, "neighbours": "1 V at 1.87 Å and 3 Hf at 2.29 to 2.78 Å", "spin_on_each_atom": {"HSE06": 0.1, "DD-PBE0": 0.103, "r²SCAN": 0.107, "PBEsol": 0.108}, "spin_in_its_sphere_in_HSE06": {"s": 0.003, "p": 0.089}, "isotropic_a_MHz": {"HSE06": -21.1, "DD-PBE0": -20.1, "r²SCAN": -23.8, "PBEsol": -13.4}, "core's_part_of_a_in_HSE06_MHz": 14.6, "axial_b_MHz": {"HSE06": -16.5, "DD-PBE0": -16.8, "r²SCAN": -17.3, "PBEsol": -16.4}, "principal_values_in_HSE06_MHz": [-54.0, -5.02, -4.22], "axis_of_b_in_HSE06": "0.34 0.91 0.24", "quadrupole_coupling_eQVzz/h_MHz": {"HSE06": 2.2, "DD-PBE0": 2.19, "r²SCAN": 2.05, "PBEsol": 1.92}, "η_in_HSE06": 0.69}, {"nucleus": "¹⁷⁷Hf", "count": 1, "place_Å": "-2.02 0.40 -3.25", "from_the_nearest_atom_with_the_most_spin_Å": 2.14, "neighbours": "7 O at 2.01 to 2.29 Å", "spin_on_each_atom": {"HSE06": -0.011, "DD-PBE0": -0.011, "r²SCAN": -0.011, "PBEsol": -0.008}, "spin_in_its_sphere_in_HSE06": {"p": -0.001, "d": -0.011}, "isotropic_a_MHz": {"HSE06": -18.2, "DD-PBE0": -17.6, "r²SCAN": -17.1, "PBEsol": -13.0}, "axial_b_MHz": {"HSE06": -0.73, "DD-PBE0": -0.7, "r²SCAN": -0.71, "PBEsol": -0.56}, "principal_values_in_HSE06_MHz": [-19.6, -17.9, -16.9], "axis_of_b_in_HSE06": "0.28 -0.56 0.78"}, {"nucleus": "¹⁷⁷Hf", "count": 1, "place_Å": "-2.44 -2.65 -0.54", "from_the_nearest_atom_with_the_most_spin_Å": 2.19, "neighbours": "7 O at 2.02 to 2.21 Å", "spin_on_each_atom": {"HSE06": -0.011, "DD-PBE0": -0.011, "r²SCAN": -0.011, "PBEsol": -0.009}, "spin_in_its_sphere_in_HSE06": {"p": -0.001, "d": -0.011}, "isotropic_a_MHz": {"HSE06": -16.0, "DD-PBE0": -15.6, "r²SCAN": -15.7, "PBEsol": -12.7}, "axial_b_MHz": {"HSE06": -0.66, "DD-PBE0": -0.64, "r²SCAN": -0.68, "PBEsol": -0.53}, "principal_values_in_HSE06_MHz": [-17.3, -15.9, -14.8]}, {"nucleus": "¹⁷O", "count": 1, "place_Å": "0.73 -1.32 -0.84", "from_the_nearest_atom_with_the_most_spin_Å": 2.58, "neighbours": "1 V at 1.73 Å and 2 Hf at 2.25 to 2.44 Å", "spin_on_each_atom": {"HSE06": 0.027, "DD-PBE0": 0.027, "r²SCAN": 0.028, "PBEsol": 0.026}, "spin_in_its_sphere_in_HSE06": {"s": 0.001, "p": 0.025}, "isotropic_a_MHz": {"HSE06": -5.48, "DD-PBE0": -5.15, "r²SCAN": -5.81, "PBEsol": -3.23}, "core's_part_of_a_in_HSE06_MHz": 4.17, "axial_b_MHz": {"HSE06": -4.89, "DD-PBE0": -4.89, "r²SCAN": -4.93, "PBEsol": -4.41}, "principal_values_in_HSE06_MHz": [-15.3, -0.85, -0.32], "axis_of_b_in_HSE06": "0.95 0.10 0.29", "quadrupole_coupling_eQVzz/h_MHz": {"HSE06": -1.83, "DD-PBE0": -1.75, "r²SCAN": -1.55, "PBEsol": -1.24}, "η_in_HSE06": 0.66}, {"nucleus": "¹⁷⁷Hf", "count": 1, "place_Å": "0.23 -2.24 -2.84", "from_the_nearest_atom_with_the_most_spin_Å": 2.2, "neighbours": "7 O at 2.02 to 2.25 Å", "spin_on_each_atom": {"HSE06": -0.007, "DD-PBE0": -0.007, "r²SCAN": -0.007, "PBEsol": -0.005}, "spin_in_its_sphere_in_HSE06": {"d": -0.007}, "isotropic_a_MHz": {"HSE06": -13.6, "DD-PBE0": -13.1, "r²SCAN": -13.1, "PBEsol": -10.5}, "axial_b_MHz": {"HSE06": -0.76, "DD-PBE0": -0.74, "r²SCAN": -0.7, "PBEsol": -0.53}, "principal_values_in_HSE06_MHz": [-15.1, -13.5, -12.1]}], "agreement_between_methods": {"about": "Each is against HSE06. The overlap is 1 − Σ|s − s′|/Σ(|s| + |s′|) over all atoms, and is 1 where their spins are the same. The counts and the mean are over the shells above that have a principal value of 5 MHz or more in HSE06, and the mean is of the changes' sizes, in the principal value whose axis lies nearest to that of HSE06's largest. DD-PBE0 has nearly HSE06's share of exact exchange in this host, so their agreement is little test.", "DD-PBE0": {"overlap_of_the_atoms'_spins": 0.99, "shells_with_the_same_sign_of_a": "8 of 8", "same_strongest_shell": true, "mean_change_in_the_largest_principal_value_percent": 3}, "r²SCAN": {"overlap_of_the_atoms'_spins": 0.92, "shells_with_the_same_sign_of_a": "8 of 8", "same_strongest_shell": true, "mean_change_in_the_largest_principal_value_percent": 8}, "PBEsol": {"overlap_of_the_atoms'_spins": 0.8, "shells_with_the_same_sign_of_a": "8 of 8", "same_strongest_shell": true, "mean_change_in_the_largest_principal_value_percent": 26}}, "host_crystal": {"space_group": "P2_1/c", "primitive_cell_Å": ["5.1136 0.0000 -0.0068", "0.0000 5.1816 0.0000", "-0.8647 0.0000 5.2237"], "supercell_matrix": [[-1, 2, -1], [1, 2, 1], [2, -1, -1]], "nearest_image_Å": 12.4}, "run_times": ["a rough start in PBEsol or PBEsol+U, an HSE06 relaxation, and the couplings in HSE06 and then in the three other methods, in VASP (144 atoms): 51,763 s on 16 vCPUs (AMD EPYC)."]}